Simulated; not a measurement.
{"fragment": "Ru(CO)4", "formula": "RuC4O4", "covered_by": "Ru*, 24 in the cell, or 22.3 a nm²", "face": "RuAl(100)", "about": "Part of a network of reactions for the thermal atomic layer deposition of RuAl on itself. The slab was cut from the crystal at rev-vdW-DF2's lattice (a = 2.993 Å), and is 8.8 Å thick, with its lowest 57% of atoms held and Al outermost. In rev-vdW-DF2 it had the lowest surface energy of 8 endings of 5 low-index faces that aren't polar, each in its smallest cell, at chemical potentials midway between those of the film's equilibria with its two neighbouring solids. In rev-vdW-DF2's tests of this slab with Cl, CO and an adatom, a finer k-mesh than the energies' moved an energy of adsorption by up to 0.02 eV (0.9%), a wider cell (where the site was the same) by 0.02 eV (0.9%), and more held layers by 0.02 eV (1.2%), where the percentages are of those energies' mean size.", "method": "Plane-wave PAW DFT in our DFT code. rev-vdW-DF2 made the structures and vibrations, from starts that learned potentials proposed, and r²SCAN+rVV10, optB88-vdW and RPBE are single points on those structures. optB88-vdW is close kin to rev-vdW-DF2, so their agreement shows little. RPBE has no dispersion, so it binds large fragments too weakly, to the slab and to each other. A star marks what is adsorbed. Energies are electronic, with no zero-point energy unless they say so. PET-MAD ran with D3 dispersion. The slab is Al48Ru36, with its lowest 48 atoms held, in a cell of 1.07 nm² by 30 Å, with a dipole correction. Its k-mesh is 2×2 shifted for structures and 3×3 for energies, which are extrapolated from a Gaussian smearing of 0.2 eV. Each energy had a search for lower electronic states. rev-vdW-DF2's also tested for a magnet, and the other methods have spin only where it found one. But r²SCAN+rVV10, which favours magnets, was tried with spin on this layer in any case. In a bond or a structure the slab's atoms are marked (s) and the layer's (l), and z is from the slab's highest atom under the layer alone. Atoms count as bonded within 1.22 times the sum of their covalent radii plus 0.1 Å, and hollows of different stacking aren't told apart. Wavenumbers are with the slab held still, so by the reduced mass the stretch of a bond to one of its atoms is too low, by up to about half where that atom is much the lighter. The layer is held still too, so the stretch of a heavy atom's bond to one of its light atoms can be several times too low. The layer serves as the surface. Its atoms stay near their places in the lowest arrangement found in which all touch the slab, and none of the slab's moves by over about 1.8 Å. Each energy is taken against that layer alone. Whatever the equation names is added to the whole layer. Whether such a layer would form, or last at a process's temperature, isn't tested here.", "the_layer_alone_in_rev-vdW-DF2": {"copies_by_their_bonds": {"Ru to 4 Al and 1 Ru": 12, "Ru to 1 Al": 12}, "contacts_of_bonding_length_between_copies": {"Ru–Ru": 96}}, "known_errors": ["Against 9 binding energies of H, O and small molecules on Ru, Rh and Ir, derived from measurements, the mean absolute error was 0.33 eV (29% of the mean size) in rev-vdW-DF2, 0.49 (43%) in r²SCAN+rVV10, 0.33 (29%) in optB88-vdW and 0.29 (25%) in RPBE. In rev-vdW-DF2, all of them were too strong. RPBE's error is mostly that of NH₃ and two alkanes, which it binds too weakly or not at all. In rev-vdW-DF2, 7 differences between them of over 0.2 eV (0.61 on average) were 25% off, and 100% had the right sign. So rev-vdW-DF2 missed our pass mark (0.2 eV and 25%, with differences under 50% off and 85% right in sign). Trends between faces are barely tested. No measured case had a halogen, a precursor or a large ligand, or was on Mo or a compound.", "In all 26 whole reactions that were checked against tabulated enthalpies (of metal halides, carbonyls and RuO₄), all four methods put the way from the gaseous precursor to the film too far uphill, by a mean 1.6 to 1.9 eV a molecule (47% to 57% of the mean size). Their spread doesn't show this error, and how it's shared among the steps is unknown.", "That check is of clean faces. Among spectators only two values were checked, water's binding among O on Ru and CO's barrier to burning among O on Rh (with 0.44 of a layer, against the measured 0.5), and the mean absolute error was 0.18 eV (20% of the mean size) in rev-vdW-DF2, 0.33 (37%) in r²SCAN+rVV10, 0.18 (21%) in optB88-vdW and 0.27 (30%) in RPBE. These are too few for a pass.", "A lower arrangement may exist. A fragment that is no step's reactant has seldom had such a start.", "Of 161 random states and tops on covered faces, a search twice as long from another seed found one lower by over 0.1 eV for 29 (18%), by 1.12 eV at most, and only a higher one for 25. It found one for 1 of the 2 that had none.", "In 14 random cases with no spin in the narrower cells, VASP's r²SCAN+rVV10 gave the saddles' heights over their two ends within 0.008 eV of this program's on average (1.0% of their mean size), and 0.04 eV at worst."], "search": "The learned potential PET-MAD relaxed 112 starts, and then 96 changes to the lowest. The starts brought the free molecule down onto the layer, and as that could bond its centre to the surface, 72 more were docked. Another learned potential relaxed the lowest again, with more starts. DFT relaxed 5 of the proposed structures.", "reaction": "Ru(CO)4(g) → Ru(CO)4*", "its_energy_eV": {"covered": {"r²SCAN+rVV10": -5.76, "optB88-vdW": -5.94, "RPBE": -3.51, "signs": "agree"}}, "in_rev-vdW-DF2": {"bonded": "Ru to 4 Ru; C to 1 Ru (×2); C to 2 Ru; O to 1 Ru (×2)", "bonds_to_the_slab_Å": {"Ru1–Ru(l)": [2.7, 2.76, 2.88, 2.9], "C2–Ru(l)": [2.08], "C4–Ru(l)": [2.09, 2.12], "O5–Ru(l)": [2.17], "C8–Ru(l)": [2.0], "O9–Ru(l)": [2.29]}, "own_bonds_Å": {"Ru1–C2": 2.02, "C2–O3": 1.18, "Ru1–C4": 2.03, "C4–O5": 1.29, "Ru1–C6": 1.9, "C6–O7": 1.15, "Ru1–C8": 2.01, "C8–O9": 1.23}, "bader_charge_e": -1.17, "bader_charges_e": {"Ru1": 0.61, "C2": 0.7, "O3": -1.07, "C4": 0.3, "O5": -1.04, "C6": 0.95, "O7": -1.09, "C8": 0.55, "O9": -1.08}, "work_function_eV": {"the_layer_alone": 5.1, "with_it": 5.86}, "wavenumbers_cm-1": "52 55 57 96 103 126 147 154 183 258 305 352 361 368 375 389 395 408 428 466 501 565 581 1199 1483 1782 2009", "moment_of_the_cell_μB": {"the_layer_alone": 11.41, "with_it": 0}, "structure_Å": "Ru1 0.00 0.00 5.21; C2 -0.63 1.91 5.39; O3 -0.93 2.78 6.13; C4 -1.27 -1.51 4.71; O5 -1.92 -2.57 5.07; C6 -0.04 -0.32 7.08; O7 -0.04 -0.52 8.21; C8 1.98 -0.24 4.97; O9 3.06 -0.72 5.29; Ru(l) 1.75 0.53 3.14; Ru(l) -2.14 -0.22 3.25; Ru(l) 0.04 -1.69 3.10; Ru(l) -0.62 2.08 3.31; Ru(l) -1.58 -3.79 3.31; Ru(l) 4.14 -0.82 3.27"}, "notes": ["So that value says nothing of the layer's effect, and isn't given."], "doubts": ["Some of these results are doubtful; see the notes after them."], "notes_on_the_results": {"doubts": ["Ru(CO)4* has a moment in r²SCAN+rVV10 that differs from rev-vdW-DF2's by over 2 μB, so that energy may include the slab's own magnetism.", "Ru(CO)4* had the program's warning on its electronic state: changed order.", "On PET-MAD 24 of 112 starts of Ru(CO)4* broke up, so it may split as it lands. Its state is only the lowest that stayed whole.", "The layer itself may not last. In rev-vdW-DF2 a structure of it in which a copy rose out of contact with the slab lay 0.42 eV lower, and was set aside.", "The layer alone has a moment in r²SCAN+rVV10 that differs from rev-vdW-DF2's by over 2 μB, so that energy may include the slab's own magnetism."]}, "run_times": ["a search for a fragment's layers with the learned potential PET-MAD (109 atoms): 1,472 s on 16 vCPUs (AMD EPYC).", "anneals by molecular dynamics, and relaxations with a learned potential, and not DFT (108 atoms): 94 s on one shared H100.", "relaxations with a learned potential, and not DFT, 2 runs (108 to 117 atoms): 1 to 25 s each on one shared H100.", "rev-vdW-DF2 relaxation of a slab in our DFT code, 9 runs (108 to 117 atoms): 149 to 2,835 s each on 16 vCPUs (AMD EPYC, Intel Xeon).", "rev-vdW-DF2 single point on a slab in our DFT code, with a search for lower electronic states, 2 runs (108 atoms): 185 to 198 s each on 32 vCPUs (AMD EPYC).", "a search for a fragment's poses with the learned potential PET-MAD (117 atoms): 2,308 s on 16 vCPUs (Intel Xeon).", "r²SCAN+rVV10 single point on a slab in our DFT code, with a search for lower electronic states, 2 runs (108 to 117 atoms): 306 to 2,445 s each on 32 vCPUs (AMD EPYC, Intel Xeon).", "optB88-vdW single point on a slab in our DFT code, with a search for lower electronic states (108 atoms): 135 s on 32 vCPUs (AMD EPYC).", "RPBE single point on a slab in our DFT code, with a search for lower electronic states (108 atoms): 267 s on 32 vCPUs (AMD EPYC).", "rev-vdW-DF2 single point on a slab in our DFT code, with a search for lower electronic states, 2 runs (108 to 117 atoms): 555 to 772 s each on 16 vCPUs (AMD EPYC, Intel Xeon).", "rev-vdW-DF2 force constants of an adsorbate by finite differences in our DFT code, 2 runs (117 atoms): 723 to 1,639 s each on 16 vCPUs (AMD EPYC, Intel Xeon).", "r²SCAN+rVV10 single point on a slab in our DFT code, with a search for lower electronic states (117 atoms): 979 s on 16 vCPUs (Intel Xeon).", "optB88-vdW single point on a slab in our DFT code, with a search for lower electronic states (117 atoms): 160 s on 16 vCPUs (Intel Xeon).", "RPBE single point on a slab in our DFT code, with a search for lower electronic states (117 atoms): 62 s on 16 vCPUs (AMD EPYC)."]}